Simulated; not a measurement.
{"formula": "Ca3Cu4Ga2", "space_group": "C2/m", "property": "plasma frequency and Fermi velocity", "method": {"name": "r²SCAN", "program": "The DFT code and BoltzTraP2 26.3.1", "known_error": "In our tests on 28 metals, its plasma frequencies missed the measured ones by 13% in the median and were mostly too high, most of all in the magnets Fe and FeSn, at 1.7 and 2.6 times the measured."}, "notes": ["BoltzTraP2 interpolated the bands from 2664 irreducible k-points. The sums over the Fermi surface are at 300 K, without spin–orbit coupling. The plasma frequency is Drude's, unscreened. All electrons are taken to have one mean free path λ, which isn't calculated. Correlations that make electrons heavier are left out."], "values": {"plasma_frequency_eV": 3.93, "rms_fermi_velocity_1e5_m_per_s": 5.12, "resistivity_times_mean_free_path_1e-16_ohm_m2": 18.8, "lowest_plasma_frequency_eV": 2.25, "highest_plasma_frequency_eV": 5.08, "resistivity_times_mean_free_path_along_best_axis_1e-16_ohm_m2": 12.7, "resistivity_times_mean_free_path_along_worst_axis_1e-16_ohm_m2": 40.1}, "structure": {"cell": {"a": 10.419, "b": 4.243, "c": 8.217, "beta": 101.67}, "sites": [["Ca", "2a", 0, 0, 0], ["Ca", "4i", 0.3768, 0, 0.6173], ["Cu", "4i", 0.0855, 0, 0.6375], ["Cu", "4i", 0.2545, 0, 0.9172], ["Ga", "4i", 0.3211, 0, 0.2224]], "relaxed_in": "r²SCAN", "starting_structure": "a calculated one from the Open Quantum Materials Database"}, "ground_state": {"method": "r²SCAN", "program": "dft", "energy_above_hull_meV_per_atom": 0, "magnetic_order": "none"}, "notes_on_the_results": {"notes": ["The plasma frequency is 5.08 eV along b, 3.92 at 14° from the normal to the ab plane and 2.25 at 14° from a, with a root mean square of 3.93. On their own k-mesh, these sums have 0.44 states per eV and atom at the Fermi level.", "The resistivity times λ is 12.7 × 10⁻¹⁶ Ω m² along b, 17.8 at 9° from the normal to the ab plane and 40.1 at 9° from a, with a harmonic mean of 18.8."]}, "run_times": {"this_property": ["r²SCAN single point with band energies, 8 runs (9 atoms, 240 k-points): from 13 s (bands at 128 k-points) to 31 s (bands at 1,332 k-points) on 16 vCPUs (AMD EPYC), summing to 2.9 min.", "BoltzTraP2, band interpolation and Boltzmann transport, 4 runs (9 atoms): from 5 s (5 bands, 128 irreducible k-points) to 33 s (6 bands, 2,664 irreducible k-points) on 4 vCPUs (AMD EPYC), summing to 50 s.", "Together these used 49 vCPU-minutes."]}}